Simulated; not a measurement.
{"formula": "In0.5Sc1.5O3", "space_group": "Ia-3", "property": "random alloy", "of": {"alloy": "(In1-xScx)2O3", "x": 0.75}, "method": {"name": "r²SCAN on a special quasirandom cell of 120 atoms, at 0 K and without the entropy of mixing; the gap is HSE06's without spin–orbit coupling, self-consistent on one k-point, plus what a dense mesh adds in the end members, and with degenerate band edges averaged", "program": "The DFT code, and icet 4.0 for the arrangement"}, "notes": ["The distances are means over each shared site's 6 nearest atoms.", "In is spread evenly over 2 kinds of site, though real atoms may prefer one.", "Our list of phases has no other structure of this formula, so none was compared."], "caution": "Some of these results are doubtful; see the notes after them.", "values": {"band_gap_eV": 5.06, "band_gap_with_spin_orbit_eV": 5.05, "gap_type": null, "bowing_at_this_x_eV": null, "end_members_gaps_in_this_structure_eV": {"In2O3": 2.6, "Sc2O3": 5.69}, "mixing_energy_meV_per_atom": 19.5, "interaction_parameter_eV_per_shared_site": 0.259, "formation_energy_eV_per_atom": -3.336, "density_g_per_cm3": 4.7, "volume_Å3_per_atom": 12.21, "volume_above_vegards_law_percent": 0.2, "mean_nearest_neighbour_distances_Å": {"In–O": 2.18, "Sc–O": 2.13}}, "structure": {"cell": {"a": 9.923}, "sites": [[{"In": 0.25, "Sc": 0.75}, "8a", 0, 0, 0], [{"In": 0.25, "Sc": 0.75}, "24d", 0.2848, 0, 0.25], ["O", "48e", 0.0955, 0.1416, 0.6311]], "relaxed_in": "r²SCAN", "starting_structure": "one between the relaxed In2O3 and Sc2O3, both begun in the structure of In2O3, which is a measured one from the Crystallography Open Database"}, "ground_state": {"method": "r²SCAN", "program": "dft", "energy_above_hull_meV_per_atom": 19}, "notes_on_the_results": {"notes": ["The gap lies 0.1 eV above the line between the end members', and may be too wide by about as much, since so small a cell lacks the larger clusters that would narrow it. The rise could instead come from a band edge that is a different state in each end member.", "The valence top has only 39% of its weight at Γ, unlike an end member's, so the gap counts as neither direct nor indirect. It may be narrower in a larger cell.", "The bowing has no value, since a band edge is unlike the end members'. Taken as they stand, the gaps would give −0.75 eV.", "The structure is the supercell's average, in In2O3's symmetry, and the atoms lie up to 0.09 Å from its sites. A learned potential took the relaxation's first steps, and DFT finished it.", "The formation energy is relative to tetragonal In, hcp Sc (ferromagnetic in r²SCAN, unlike the real metal; the moments lower it by about 40 meV per atom) and O₂ molecules."], "on_the_method": {"known_error": "In our tests on crystals other than halides to which it gave 4 to 6 eV, HSE06 missed 14 measured band gaps by 0.4 eV on average, nearly always too narrow, and 28 edges of absorption by as much, either way."}}, "run_times": {"this_property": ["The learned potential PET-MAD, first guess at the structure, which DFT may not use, 2 runs (40 atoms): 12 to 16 s each on 4 vCPUs (Intel Xeon).", "r²SCAN single point, 4 runs (40 atoms): from 11 s (24 k-points) to 43 s (3×3×3 k-mesh, spin-polarised) on 4 vCPUs, summing to 1.8 min.", "r²SCAN single point (40 atoms, 5×5×5 k-mesh): 3 s on one H100 GPU.", "r²SCAN single point, 2 runs (40 atoms): 9 s (5×5×5 k-mesh) and 25 s (3×3×3 k-mesh, spin-polarised) on 16 vCPUs.", "r²SCAN relaxation (40 atoms, 3×3×3 k-mesh, 6 steps): 6 s on one H100 GPU.", "r²SCAN relaxation, 4 runs: from 10 s (40 atoms, 3×3×3 k-mesh, 2 steps) to 6.5 min (120 atoms, 2×2×2 k-mesh, 5 steps) on 16 vCPUs (AMD EPYC), summing to 7.2 min.", "r²SCAN single point with band energies (40 atoms, 3×3×3 k-mesh, bands at 25 k-points): 3 s on one H100 GPU.", "r²SCAN single point with band energies, 4 runs (40 atoms): from 10 s (3×3×3 k-mesh, bands at 2 k-points) to 2.5 min (3 k-points, bands at 3 k-points) on 4 vCPUs, summing to 3.6 min.", "r²SCAN single point with band energies, 2 runs: 13 s (40 atoms, 3×3×3 k-mesh, bands at 25 k-points) and 12 min (120 atoms, 1 k-point, bands at 14 k-points) on 16 vCPUs.", "The learned potential PET-MAD, relaxations of the shaken end members, with the choice of their supercell (120 atoms): 47 s on 4 vCPUs (Intel Xeon).", "HSE06 single point with band energies (40 atoms, 3×3×3 k-mesh, bands at 3 k-points): 6.0 min on 32 vCPUs (Intel Xeon).", "HSE06 single point with band energies, 3 runs (40 atoms, bands at 3 k-points): from 1.7 min (3 k-points) to 2.5 min (3×3×3 k-mesh) on 16 vCPUs (Intel Xeon), summing to 6.1 min.", "icet and the learned potential PET-MAD, search for a special quasirandom structure, and its relaxation to start DFT from (120 atoms): 53 s on 4 vCPUs (Intel Xeon).", "r²SCAN+SOC single point with band energies, 2 runs (40 atoms, 3 k-points, bands at 3 k-points): 5.1 to 5.8 min each on 4 vCPUs (Intel Xeon).", "HSE06 single point with unfolded bands, 2 runs (120 atoms, 1 k-point): 12 min (bands at 2 k-points) and 12 min (bands at 1 k-point) on 16 vCPUs.", "Together these used 18 vCPU-hours and 11 s of an H100.", "Its runs, timed or not, include those on its pure end members."]}}